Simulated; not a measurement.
{"formula": "ScPSe3S", "space_group": "P-1", "property": "Bader charges", "method": {"name": "r²SCAN+rVV10, with Bader's analysis of the density", "program": "our DFT code", "known_error": "In our tests on over 100 crystals, our DFT code's and VASP's mean charges of an element differed by 0.01 e in the median, and by about 0.3 e at most, in perchlorates, where our DFT code's match a calculation with all the electrons."}, "notes": ["Sites are numbered by element in the order of the structure's list, and are given only where an element's atoms differ by 0.05 e or more.", "A Bader charge is not an oxidation state: in a salt it's usually smaller, and in an alloy it also counts how the atoms share the space.", "Our own script averages the atoms' charges, and gives any maximum of the density on a bond between two like atoms of a non-metal or metalloid to those atoms.", "The remaining notes are on the crystal's structure and ground state.", "The gap in r²SCAN+rVV10 is typically 20 to 30% too narrow, by our tests."], "structure": {"cell": {"a": 6.38, "b": 6.663, "c": 6.867, "alpha": 86.74, "beta": 88.55, "gamma": 82.92}, "sites": [["Sc", "2i", 0.2025, 0.1953, 0.0612], ["P", "2i", 0.3036, 0.7622, 0.8062], ["Se", "2i", 0.1013, 0.5218, 0.7656], ["Se", "2i", 0.3986, 0.7786, 0.113], ["Se", "2i", 0.4156, 0.2591, 0.3787], ["S", "2i", 0.0843, 0.0142, 0.753]], "relaxed_in": "r²SCAN+rVV10", "starting_structure": "a calculated one from the Open Quantum Materials Database"}, "values": {"mean_charges_e": {"Sc": 1.81, "P": 0.73, "Se": -0.56, "S": -0.88}, "charges_of_unlike_sites_e": {"Se1": -0.59, "Se2": -0.59, "Se3": -0.48}, "mean_basin_volumes_Å3": {"Sc": 11.0, "P": 13.4, "Se": 31.0, "S": 27.2}}, "ground_state": {"method": "r²SCAN+rVV10", "program": "our DFT code", "energy_above_hull_meV_per_atom": 1, "magnetic_order": "none"}, "run_times": {"this_property": ["Our DFT code, r²SCAN+rVV10 single point with Bader charges (12 atoms, 144 k-points): 17 s on 16 vCPUs (AMD EPYC)."]}}